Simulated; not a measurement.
{"formula": "BaPtAs", "space_group": "P-6m2", "property": "optical response and colour of a metal", "method": {"name": "r²SCAN+rVV10", "program": "dft", "known_error": "In our tests on 21 metals, its reflectance near 633 nm missed the measured one by 4 percentage points in the median, but by 19 to 28 in copper, TiN and AuAl₂, and in an earlier test by 38 in VN."}, "notes": ["The spectrum is that of independent particles, without local fields or spin–orbit coupling. The free electrons' damping isn't calculated, but taken as 0.1 eV. The transitions between bands are smeared by 0.1 eV, and their lifetimes, which would smooth peaks and dips, are left out.", "The lowest plasmon is taken as the first energy at which ε₁ rises through zero with an ε₂ under 2, or under 5 if that zero is sharp. The strongest peak of energy loss can lie far higher. Over 8 eV ε₁ often grazes zero, so the plasmon can be many eV wide, and another zero could have counted. Its energy hasn't been tested against measurement."], "values": {"unscreened_plasma_energy_of_free_electrons_eV": 4.44, "least_unscreened_plasma_energy_over_polarisations_eV": 1.38, "polarisation_of_plasmon_and_onset": "across c", "lowest_plasmon_eV": 12.07, "interband_onset_eV": 0.58, "reflectance_percent": {"450 nm": 37, "550 nm": 51, "633 nm": 58, "650 nm": 58}, "permittivity_at_633_nm": {"ε1": -5.7, "ε2": 7.9}, "interband_ε2": {"0.5 eV": 0.43, "0.75 eV": 1.7, "1 eV": 2.2, "1.25 eV": 15, "1.5 eV": 24, "2 eV": 7.1, "3 eV": 4.0, "5 eV": 6.2}, "plasmonic_quality_−ε1/ε2_at_633_nm": 0.72, "colour_CIELAB": {"L*": 77, "a*": 0, "b*": 16, "C*": 16}, "sunlight_absorbed_by_an_opaque_piece_percent": 51, "daylight_through_a_10_nm_film_percent": 46, "width_of_hyperbolic_range_eV": 0.53, "absorption_of_a_small_sphere_in_water_um2_per_um3": {"400 to 700 nm": 29, "700 to 1350 nm": 4.9}, "mean_interband_ε2_from_800_to_2500_nm": 9.2}, "structure": {"cell": {"a": 4.314, "c": 4.774}, "sites": [["Ba", "1a", 0, 0, 0], ["Pt", "1d", "1/3", "2/3", 0.5], ["As", "1f", "2/3", "1/3", 0.5]], "relaxed_in": "r²SCAN+rVV10", "starting_structure": "a calculated one from the Alexandria database"}, "ground_state": {"method": "r²SCAN+rVV10", "program": "dft", "energy_above_hull_meV_per_atom": 23, "magnetic_order": "none"}, "notes_on_the_results": {"notes": ["A reflectance is a flat surface's at normal incidence, and the colour is that of its mirror reflection in daylight. They and ε are means over polarisations. The film is free-standing, and the sunlight is AM1.5G. The sphere is far smaller than the wavelength, and a value for a range is a mean over photon energy.", "The crystal is so anisotropic that the film is calculated from the whole tensor of ε, and not from its mean. The film's value is the daylight that passes through flat grains which are much wider than the wavelength, averaged over all their orientations, for unpolarised light that falls face on. A single crystal 10 nm thick would pass 39 to 54%, depending on its orientation. A film whose grains are far smaller than its thickness would pass 47%, by Bruggeman's effective medium. We haven't tested either model of the grains against a measured film, and grains of a size between them can give a value outside both.", "The free electrons' plasma energy is 4.44 eV (5.3 across c and 1.4 along c). The plasmon is given for light polarised across c, where the crystal conducts best. That polarisation's ε₁ first rises through zero at 1.03 eV, but with an ε₂ of 5.6 that is too damped to count as a plasmon. The lowest zero that is sharp, or has little loss, is the plasmon at 12.07 eV.", "Up to 8 eV, the mean ε₂ of the transitions between bands has local peaks of 29 at 1.4 eV and 9.3 at 3.9 eV. For light polarised across c, the ε₂ of the transitions between bands first reaches 1 at 0.58 eV. A clear window, in which it stays under 1 just above the plasmon, is looked for only where the plasmon lies under 5 eV.", "At 633 nm, by axis, ε is −12 + 9.6i across c and 7.6 + 4.6i along c. Depending on the polarisation, it reflects 73% across c and 27% along c, a contrast of 47 points by the unrounded values.", "Between 0.5 and 5 eV, a small sphere of it in water absorbs with its most prominent peak at 2.87 eV, where its cross-section for each volume is 44 μm² per μm³ and ε is −1.4 + 3.9i for the polarisation that absorbs most. The sphere's plasmon needs ε₁ near −3.5 and a small ε₂.", "From 1.83 eV to 2.36 eV the crystal is hyperbolic: ε₁ is negative for one polarisation and positive for another, and in both larger in size than ε₂. The loss matters least at 1.96 eV, where ε is −12 + 9.5i across c and 7.7 + 4.6i along c. Its lower end is set by the negative ε₁, and just beyond it ε is −16 + 17i across c. Its upper end is set by the negative ε₁, and just beyond it ε is −5.2 + 5.2i across c. The next widest such range is from 0.47 to 0.97 eV.", "The remaining notes are on the crystal's structure and ground state.", "The crystal lies 23 meV per atom above another structure of this formula, one from the Materials Project in space group P2_13.", "Spin–orbit coupling takes the ground state's density of states at the Fermi level from 0.55 to 0.68 per eV per atom."]}, "run_times": {"this_property": ["r²SCAN+rVV10 single point with independent-particle optics (3 atoms, 900 k-points, 54 bands, k·p interpolation between the k-points): 39 s on 4 vCPUs (AMD EPYC)."]}}